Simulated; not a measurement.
{"formula": "Y4CPS2", "space_group": "P2/m", "property": "optical response and colour of a metal", "method": {"name": "r²SCAN", "program": "dft", "known_error": "In our tests on 21 metals, its reflectance near 633 nm missed the measured one by 4 percentage points in the median, but by 19 to 28 in copper, TiN and AuAl₂, and in an earlier test by 38 in VN."}, "notes": ["The spectrum is that of independent particles, without local fields or spin–orbit coupling. The free electrons' damping isn't calculated, but taken as 0.1 eV. The transitions between bands are smeared by 0.1 eV, and their lifetimes, which would smooth peaks and dips, are left out.", "A reflectance is a flat surface's at normal incidence, and the colour is that of its mirror reflection in daylight. They and ε are means over polarisations. The film is free-standing and has that mean ε, and the sunlight is AM1.5G. The sphere is far smaller than the wavelength, and a value for a range is a mean over photon energy. The dip is the lowest clear local minimum from 390 to 750 nm, and its place is only rough.", "The lowest plasmon is taken as the first energy at which ε₁ rises through zero with an ε₂ under 2, or under 5 if that zero is sharp. The strongest peak of energy loss can lie far higher."], "values": {"unscreened_plasma_energy_of_free_electrons_eV": 3.91, "least_unscreened_plasma_energy_over_polarisations_eV": 3.7, "polarisation_of_plasmon_and_onset": "none, as they are those of the mean ε", "lowest_plasmon_eV": 1.29, "interband_onset_eV": null, "width_of_clear_window_above_plasmon_eV": 0.33, "reflectance_percent": {"450 nm": 26, "550 nm": 29, "633 nm": 26, "650 nm": 26}, "permittivity_at_633_nm": {"ε1": 7.7, "ε2": 4.4}, "dip_in_reflectance": {"wavelength_nm": 410, "reflectance_percent": 23}, "interband_ε2": {"0.5 eV": 0.74, "0.75 eV": 1.1, "1 eV": 1.3, "1.25 eV": 0.59, "1.5 eV": 0.47, "2 eV": 4.6, "3 eV": 4.6, "5 eV": 7.0}, "colour_CIELAB": {"L*": 60, "a*": -4, "b*": 3, "C*": 5}, "sunlight_absorbed_by_an_opaque_piece_percent": 64, "daylight_through_a_10_nm_film_percent": 54, "width_of_hyperbolic_range_eV": 0.0, "absorption_of_a_small_sphere_in_water_um2_per_um3": {"400 to 700 nm": 12, "700 to 1350 nm": 16}, "mean_interband_ε2_from_800_to_2500_nm": 0.89}, "structure": {"cell": {"a": 6.718, "b": 3.841, "c": 6.76, "beta": 109.03}, "sites": [["Y", "2m", 0.2372, 0, 0.7707], ["Y", "2n", 0.224, 0.5, 0.2205], ["C", "1a", 0, 0, 0], ["P", "1e", 0.5, 0.5, 0], ["S", "1f", 0, 0.5, 0.5], ["S", "1g", 0.5, 0, 0.5]], "relaxed_in": "r²SCAN", "starting_structure": "a calculated one from the Alexandria database"}, "ground_state": {"method": "r²SCAN", "program": "dft", "energy_above_hull_meV_per_atom": 29, "magnetic_order": "none"}, "notes_on_the_results": {"notes": ["The free electrons' plasma energy is 3.91 eV (4.0 along b, 4.0 at 39° from a and 3.7 at 20° from c). With the transitions between bands, the lowest plasmon lies at 1.29 eV, where the mean ε₁ rises through zero and ε₂, with the free electrons' part, is 1.2.", "Up to 8 eV, the mean ε₂ of the transitions between bands has local peaks of 2.0 at 0.9 eV, 6.3 at 2.4 eV and 8.5 at 6.2 eV. It is already over 1 at 0.3 eV, the lowest energy that is looked at, so no onset is given. But it falls under 1 higher up. Counting only energies below 5 eV, it stays there longest from 1.07 eV, and that stretch ends at 1.62 eV. It stays under 1 from the plasmon up to 1.62 eV, which is a clear window of 0.33 eV.", "At 633 nm, depending on the polarisation, the reflectance runs from 25 to 28%, a contrast of 3 points.", "Between 0.5 and 5 eV, a small sphere of it in water absorbs with its most prominent peak at 1.12 eV, where its cross-section for each volume is 65 μm² per μm³ and ε is −3.1 + 1.3i for the polarisation that absorbs most. The sphere's plasmon needs ε₁ near −3.5 and a small ε₂.", "From 6.59 eV to 7.86 eV, ε₁ is negative for one polarisation and positive for another. But to count as hyperbolic it has to be larger in size than ε₂ in both, and no such range is 0.05 eV wide. Within that stretch it comes nearest at 7.28 eV, where ε is −0.93 + 6.4i at 6° from a and 0.81 + 6.4i nearly perpendicular to the ab plane."]}, "run_times": {"this_property": ["r²SCAN single point with independent-particle optics (8 atoms, 384 k-points, 192-point k-mesh for the optics, 102 bands, k·p interpolation between the k-points): 66 s on 4 vCPUs (AMD EPYC)."]}}